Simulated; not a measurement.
{"formula": "AgCN", "space_group": "R3m", "property": "band gap", "method": {"name": "HSE06, without phonons or spin–orbit coupling, but for the values that name the coupling", "program": "dft"}, "notes": ["HSE06's band edges were sought on its k-mesh, at points where the ground state's bands lie at or near their edges, and where its own levels pointed to a narrower gap. So a place that symmetry doesn't fix is usually taken from those bands, and is only rough.", "Coordinates of k are in the reciprocal axes of the conventional cell."], "values": {"band_gap_eV": 4.16, "gap_type": "indirect", "valence_top_at": "near k = (0, 1, 0.09)", "conduction_bottom_at": "zone-boundary point k = (0, 1, 0.5)", "least_direct_gap_eV": 4.67, "least_direct_gap_at": "zone-boundary point k = (0, 1, 0.5)", "band_gap_with_spin_orbit_eV": 4.08}, "structure": {"cell": {"a": 5.757, "c": 5.248}, "sites": [["Ag", "3a", 0, 0, 0], ["C", "3a", 0, 0, 0.3851], ["N", "3a", 0, 0, 0.6063]], "relaxed_in": "r²SCAN+rVV10", "starting_structure": "a calculated one from the Materials Project"}, "ground_state": {"method": "r²SCAN+rVV10", "program": "dft", "energy_above_hull_meV_per_atom": 507, "band_gap_eV": 3.1, "magnetic_order": "none"}, "notes_on_the_results": {"notes": ["The gap with spin–orbit coupling is HSE06's, less the 0.08 eV that the coupling takes from the gap in r²SCAN on this structure."], "on_the_method": {"known_error": "In our tests on crystals other than halides to which it gave 4 to 6 eV, HSE06 missed 14 measured band gaps by 0.4 eV on average, nearly always too narrow, and 28 edges of absorption by as much, either way."}}, "run_times": {"this_property": ["HSE06 single point with band energies (3 atoms, 5×5×5 k-mesh, bands at 4 k-points): 6 s on 16 vCPUs (Intel Xeon).", "r²SCAN single point, 2 runs (3 atoms): 6 s (6×6×6 k-mesh) and 6 s (800 k-points) on 4 vCPUs (AMD EPYC).", "r²SCAN single point with band energies, 2 runs (3 atoms, 6×6×6 k-mesh): 5 s (bands at 22 k-points) and 7 s (bands at 165 k-points) on 4 vCPUs (AMD EPYC).", "r²SCAN+SOC single point with band energies (3 atoms, 6×6×6 k-mesh, with a search for the band edges over many further k-points): 9 s on 4 vCPUs (AMD EPYC).", "Together these used 3.8 vCPU-minutes.", "Of these, the runs added for a study of the band edges with spin–orbit coupling (methods run: r²SCAN, r²SCAN+SOC) used 2.2 vCPU-minutes.", "A calculation may also rest on runs that weren't added for it."]}}